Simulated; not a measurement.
{"formula": "SnTe2", "space_group": "Pbca", "property": "plasma frequency and Fermi velocity", "method": {"name": "r²SCAN+rVV10", "program": "The DFT code and BoltzTraP2 26.3.1", "known_error": "In our tests on 28 metals, its plasma frequencies missed the measured ones by 13% in the median and were mostly too high, most of all in the magnets Fe and FeSn, at 1.7 and 2.6 times the measured."}, "notes": ["BoltzTraP2 interpolated the bands from 588 irreducible k-points. The sums over the Fermi surface are at 300 K, without spin–orbit coupling. The plasma frequency is Drude's, unscreened. All electrons are taken to have one mean free path λ, which isn't calculated. Correlations that make electrons heavier are left out.", "The remaining notes are on the crystal's structure and ground state.", "The crystal's structure is within 0.1 Å of space group Pa-3."], "caution": "Some of these results are doubtful; see the notes after them.", "structure": {"cell": {"a": 7.51, "b": 7.566, "c": 7.558}, "sites": [["Sn", "4a", 0, 0, 0], ["Te", "8c", 0.1047, 0.1069, 0.3932]], "relaxed_in": "r²SCAN+rVV10", "starting_structure": "a calculated one from the Open Quantum Materials Database"}, "values": {"plasma_frequency_eV": 1.34, "rms_fermi_velocity_1e5_m_per_s": 3.84, "resistivity_times_mean_free_path_1e-16_ohm_m2": 119, "lowest_plasma_frequency_eV": 1.33, "highest_plasma_frequency_eV": 1.36, "resistivity_times_mean_free_path_along_best_axis_1e-16_ohm_m2": 117, "resistivity_times_mean_free_path_along_worst_axis_1e-16_ohm_m2": 121}, "ground_state": {"method": "r²SCAN+rVV10", "program": "dft", "energy_above_hull_meV_per_atom": 91, "magnetic_order": "none"}, "notes_on_the_results": {"notes": ["The plasma frequency is 1.36 eV along b, 1.34 along a and 1.33 along c, with a root mean square of 1.34. On their own k-mesh, these sums have 0.17 states per eV and atom at the Fermi level.", "The resistivity times λ is 117 × 10⁻¹⁶ Ω m² along b, 119 along a and 121 along c, with a harmonic mean of 119.", "In this method it has few carriers, whose number rests on a slight overlap of the bands, so these figures are only rough.", "The remaining notes are on the crystal's structure and ground state.", "Another structure of this formula, one built by analogy with a form of SnS₂, in space group P6_3mc, lies 48 meV per atom below the crystal.", "Spin–orbit coupling takes the ground state's density of states at the Fermi level from 0.17 to 0.23 per eV per atom."]}, "run_times": {"this_property": ["r²SCAN+rVV10 single point with band energies, 7 runs (12 atoms, 108 k-points): from 11 s (bands at 45 k-points) to 66 s (bands at 320 k-points) on 16 vCPUs (AMD EPYC), summing to 4.1 min.", "BoltzTraP2, band interpolation and Boltzmann transport, 4 runs (12 atoms, 7 bands): from 2 s (96 irreducible k-points) to 4 s (45 irreducible k-points) on 4 vCPUs (Intel Xeon), summing to 11 s.", "Together these used 66 vCPU-minutes."]}}